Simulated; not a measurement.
{"formula": "GdMg", "space_group": "P4/mmm", "property": "Bader charges", "method": {"name": "r²SCAN, with Bader's analysis of the density", "program": "our DFT code", "known_error": "In our tests on over 100 crystals, our DFT code's and VASP's mean charges of an element differed by 0.01 e in the median, and by about 0.3 e at most, in perchlorates, where our DFT code's match a calculation with all the electrons."}, "notes": ["A Bader charge is not an oxidation state: in a salt it's usually smaller, and in an alloy it also counts how the atoms share the space.", "Our own script averages the atoms' charges, and gives any maximum of the density on a bond between two like atoms of a non-metal or metalloid to those atoms.", "Electrons between the atoms, as in an electride, count as an atom's unless the density has a maximum there.", "The remaining notes are on the crystal's structure and ground state.", "r²SCAN can choose the wrong magnetic order in a metal."], "caution": "The crystal's structure or ground state is in some doubt; see the notes after the results.", "values": {"mean_charges_e": {"Gd": 0.56, "Mg": -0.56}, "mean_basin_volumes_Å3": {"Gd": 28.8, "Mg": 27.7}}, "structure": {"cell": {"a": 3.95, "c": 3.622}, "sites": [["Gd", "1a", 0, 0, 0], ["Mg", "1d", 0.5, 0.5, 0.5]], "relaxed_in": "r²SCAN", "starting_structure": "a measured one from the Crystallography Open Database"}, "ground_state": {"method": "r²SCAN", "program": "our DFT code", "energy_above_hull_meV_per_atom": 0, "magnetic_order": "antiferromagnetic"}, "notes_on_the_results": {"notes": ["The remaining notes are on the crystal's structure and ground state.", "The crystal's relaxation began in space group Pm-3m with 2 atoms in the primitive cell, and didn't keep that symmetry.", "Learned potentials relaxed some other structures of this formula and put them higher, and DFT didn't calculate them, so one may still be lower.", "Against the structure on which the magnetic orders were first compared, the lowest one's relaxation strains the crystal by up to 5.7%."]}, "run_times": {"this_property": ["Our DFT code, r²SCAN single point with Bader charges (4 atoms, 1,728 k-points, spin-polarised): 58 s on 4 vCPUs (AMD EPYC)."]}}